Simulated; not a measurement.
{"material": "Ag(001) on SrMoO₄(001) (scheelite structure)", "family": "metal films on oxides and halides", "design": {"metal": "Ag(001)", "substrate": "SrMoO4(001)"}, "interface": "Ag(001) on SrMoO₄(001) (scheelite structure)", "metal_structure": "fcc", "model": "A clean film on a clean face, at 0 K. It is strained to a common cell with at least six of its atoms to a layer, and never to a smaller one or a multiple of that, even where the two lattices match, so it usually meets the face at many different sites. The work of adhesion is the work to part them, or twice the metal's surface energy if that is less. The contact angle follows from it by the Young–Dupré equation.", "method": "r²SCAN+rVV10 with PAW at 450 eV, in the DFT code. The learned potential PET-MAD searched for the face's reconstruction and the film's placing, and DFT relaxed the lowest that it found, with the ceramic's lower half held and the film's outer layers rigid. There is no dipole correction. Each material's crystal and surface energy, and an insulator's band edges, were calculated once beforehand, and aren't among this design's timed runs.", "check_against_measurements": {"summary": "The work of adhesion was compared with published wetting, mostly read at second hand (Harding 1970, Ogino 1973, Li 1992, Gladkikh 2015, and others). Nearly all is of liquid drops, whose works were divided by 0.78, the median ratio of the liquids' measured tensions to the calculated surface energies. On 46 pairs, changes were 0.73 J/m² off, against 0.84 for predicting none, but changes of substrate alone were no better than predicting none, and Fe, Co and Ni on silica came out about 1 J/m² too low. So the least change is supported only for a change of metal. A single contact angle, fitted to all pairs, does better, at 0.60. Pairs that reacted in the laboratory were left out, though some are allowed here, such as Ti on MgO. The angle was not scored, and the height and the barrier are unchecked. Three pairs that were found later, on Y₂O₃ and BaTiO₃, were missed by 0.4 to 0.6 J/m², and leave those figures nearly as they are. Only 16 of the listed crystals were compared, so the rest are unchecked, as are films of Sb, Bi and compounds.", "properties": {"work of adhesion": {"bar": "missed, with an error in a change of 0.73 J/m² where at most 0.45 was allowed, and 73% of signs right where 80% were needed", "least_change_taken_as_resolved": "0.8 J/m²"}}, "failed": {"a work of adhesion's change between two substrates": "an error in a change of 0.68 J/m², against a bar of 0.45 and 0.60 for predicting no change"}}, "known_limit": "The work to part is the strained film's, while the metal's surface energy is the unstrained one. The contact angle, the cap on the work of adhesion and any interface energy therefore mix the two, and may be biased where the strain changes the film's area by over 5%, as it does in this cell. The size of that bias wasn't calculated.", "warnings": ["A barrier below about 1 eV may be no barrier at all, since r²SCAN's Fermi level stops near its own conduction edge, which lies up to 0.8 eV below HSE06's.", "There is no Hubbard U, and no spin unless the metal is a magnet, so electrons that pass to the oxide's cations are poorly described."], "work_of_adhesion_J_per_m2": 0.52, "work_to_part_J_per_m2": 0.52, "work_to_part_before_sides_relax_J_per_m2": 0.55, "work_to_part_by_PET_MAD_J_per_m2": 0.35, "given_back_as_sides_relax_J_per_m2": {"film": 0.01, "ceramic": 0.02}, "contact_angle_degrees": 127, "metal_surface_energy_J_per_m2": 1.29, "ceramic_surface_energy_mean_of_both_faces_J_per_m2": 0.67, "first_layer_above_highest_ceramic_atom_angstrom": 2.38, "first_layer_to_nearest_ceramic_atom": {"Ag–O": {"least_angstrom": 2.51, "mean_angstrom": 2.89, "film_atoms": 13, "film_atoms_near_the_least": 8, "near_means_within_angstrom": 0.35}, "Ag–Sr": {"least_angstrom": 3.41, "mean_angstrom": 3.94, "film_atoms": 13, "film_atoms_near_the_least": 5, "near_means_within_angstrom": 0.35}, "Ag–Mo": {"least_angstrom": 3.6, "mean_angstrom": 4.08, "film_atoms": 13, "film_atoms_near_the_least": 4, "near_means_within_angstrom": 0.35}}, "in_the_top_angstrom_of_a_cell_of_the_bare_face": "2 O, 1 Sr and 1 Mo", "area_angstrom2": 116.0, "film_principal_strains": [0.0365, 0.0365], "angle_as_laid_between_film_shortest_in_plane_bond_and_face_shortest_repeat_degrees": 33.7, "k_mesh": [3, 3, 1], "electron_barrier_with_HSE06_edges_eV": 0.78, "ceramic_HSE06_gap_on_its_mesh_eV": 5.23, "barrier_range_over_the_middle_atoms_eV": 0.16, "barrier_definition": "The bulk's HSE06 conduction edge, lined up on the electrostatic potential at the slab's middle atoms, less the slab's r²SCAN+rVV10 Fermi level. The range is the span of those atoms' line-ups. That span is between single sites of a thin, relaxed slab, and isn't the mean's error. In 173 test designs the innermost atoms alone moved the mean by at most about 0.25 eV.", "bulk_HSE06_and_r2SCAN_edges_seconds_on_16_CPUs": 236, "crystals": ["SrMoO₄ is indexed in I41/a, with a = 5.385 Å, c = 11.894 Å, as DFT relaxed it. It started from the Crystallography Open Database's entry 4001303, which PET-MAD relaxed first."], "structure_relaxed_by_PET_MAD": {"cell_angstrom": [[10.769, 0.0, 0.0], [0.0, 10.769, 0.0], [0.0, 0.0, 30.174]], "elements": ["O", "O", "O", "O", "O", "O", "O", "O", "Sr", "Sr", "Sr", "Sr", "Mo", "Mo", "Mo", "Mo", "O", "O", "O", "O", "O", "O", "O", "O", "O", "O", "O", "O", "O", "O", "O", "O", "Sr", "Sr", "Sr", "Sr", "Mo", "Mo", "Mo", "Mo", "O", "O", "O", "O", "O", "O", "O", "O", "O", "O", "O", "O", "O", "O", "O", "O", "Sr", "Sr", "Sr", "Sr", "Mo", "Mo", "Mo", "Mo", "O", "O", "O", "O", "O", "O", "O", "O", "O", "O", "O", "O", "O", "O", "O", "O", "Sr", "Sr", "Sr", "Sr", "Mo", "Mo", "Mo", "Mo", "O", "O", "O", "O", "O", "O", "O", "O", "Ag", "Ag", "Ag", "Ag", "Ag", "Ag", "Ag", "Ag", "Ag", "Ag", "Ag", "Ag", "Ag", "Ag", "Ag", "Ag", "Ag", "Ag", "Ag", "Ag", "Ag", "Ag", "Ag", "Ag", "Ag", "Ag", "Ag", "Ag", "Ag", "Ag", "Ag", "Ag", "Ag", "Ag", "Ag", "Ag", "Ag", "Ag", "Ag", "Ag", "Ag", "Ag", "Ag", "Ag", "Ag", "Ag", "Ag", "Ag", "Ag", "Ag", "Ag", "Ag"], "positions_angstrom": [[0.824, 3.875, 5.501], [0.824, 9.26, 5.501], [6.209, 3.875, 5.501], [6.209, 9.26, 5.501], [4.562, 1.513, 5.5], [4.562, 6.898, 5.5], [9.947, 1.513, 5.5], [9.947, 6.898, 5.5], [2.694, 5.385, 6.461], [2.694, 0.0, 6.461], [8.079, 5.385, 6.461], [8.079, 0.0, 6.461], [0.002, 2.693, 6.497], [0.002, 8.078, 6.497], [5.386, 2.693, 6.497], [5.386, 8.078, 6.497], [4.092, 3.539, 7.417], [4.092, 8.924, 7.417], [9.476, 3.539, 7.417], [9.476, 8.924, 7.417], [1.297, 1.846, 7.415], [1.297, 7.231, 7.415], [6.682, 1.846, 7.415], [6.682, 7.231, 7.415], [4.119, 0.786, 8.418], [4.119, 6.171, 8.418], [9.503, 0.786, 8.418], [9.503, 6.171, 8.418], [1.269, 4.599, 8.419], [1.269, 9.984, 8.419], [6.654, 4.599, 8.419], [6.654, 9.984, 8.419], [2.693, 2.692, 9.389], [2.693, 8.077, 9.389], [8.078, 2.692, 9.389], [8.078, 8.077, 9.389], [0.001, 10.769, 9.388], [0.001, 5.384, 9.388], [5.386, 10.769, 9.388], [5.386, 5.384, 9.388], [4.629, 4.112, 10.367], [4.629, 9.497, 10.367], [10.014, 4.112, 10.367], [10.014, 9.497, 10.367], [0.756, 1.272, 10.367], [0.756, 6.657, 10.367], [6.14, 1.272, 10.367], [6.14, 6.657, 10.367], [3.458, 1.274, 11.46], [3.448, 6.667, 11.483], [8.834, 1.258, 11.444], [8.825, 6.648, 11.467], [1.946, 4.123, 11.463], [1.938, 9.514, 11.444], [7.321, 4.11, 11.479], [7.311, 9.503, 11.458], [-0.003, 2.698, 12.333], [0.005, 8.072, 12.333], [5.377, 2.695, 12.362], [5.391, 8.077, 12.365], [2.699, 10.772, 12.42], [2.695, 5.388, 12.44], [8.073, 10.771, 12.421], [8.072, 5.384, 12.443], [1.444, 0.811, 13.402], [1.436, 6.176, 13.43], [6.809, 0.798, 13.406], [6.804, 6.167, 13.43], [3.964, 4.611, 13.43], [3.968, 9.985, 13.405], [9.332, 4.592, 13.431], [9.332, 9.96, 13.398], [1.365, 3.506, 14.411], [1.412, 8.911, 14.362], [6.756, 3.476, 14.489], [6.796, 8.894, 14.465], [3.976, 1.898, 14.494], [4.024, 7.311, 14.526], [9.372, 1.857, 14.365], [9.403, 7.269, 14.411], [0.008, -0.005, 15.287], [0.0, 5.392, 15.349], [5.387, 0.007, 15.348], [5.381, 5.38, 15.371], [2.636, 2.694, 15.358], [2.688, 8.157, 15.35], [8.089, 2.635, 15.325], [8.125, 8.092, 15.342], [1.798, 1.503, 16.37], [1.845, 7.0, 16.393], [7.359, 1.375, 16.335], [7.376, 6.863, 16.373], [3.365, 3.936, 16.391], [3.4, 9.44, 16.346], [8.922, 3.802, 16.366], [8.957, 9.284, 16.356], [17.258, 4.688, 18.784], [10.68, 5.543, 18.838], [8.198, 7.128, 18.725], [14.875, 6.388, 18.769], [12.288, 7.986, 18.704], [9.848, 9.684, 18.665], [7.333, 11.338, 18.657], [16.483, 8.852, 18.731], [14.027, 10.503, 18.636], [11.508, 12.165, 18.666], [9.065, 3.104, 18.717], [15.652, 13.0, 18.716], [13.156, 3.961, 18.709], [6.98, 2.609, 20.64], [11.126, 3.428, 20.643], [8.594, 5.113, 20.681], [15.212, 4.278, 20.667], [12.77, 5.97, 20.675], [10.237, 7.654, 20.647], [7.787, 9.289, 20.617], [16.91, 6.801, 20.67], [14.377, 8.469, 20.636], [11.923, 10.097, 20.583], [9.441, 11.754, 20.59], [16.06, 10.928, 20.619], [13.577, 12.559, 20.608], [17.307, 4.711, 22.637], [10.68, 5.54, 22.637], [8.194, 7.196, 22.637], [14.822, 6.368, 22.637], [12.336, 8.025, 22.637], [9.851, 9.682, 22.637], [7.366, 11.338, 22.637], [16.478, 8.853, 22.637], [13.993, 10.51, 22.637], [11.508, 12.167, 22.637], [9.023, 3.054, 22.637], [15.65, 12.995, 22.637], [13.165, 3.883, 22.637], [6.952, 2.64, 24.674], [11.094, 3.468, 24.674], [8.609, 5.125, 24.674], [15.236, 4.297, 24.674], [12.751, 5.954, 24.674], [10.265, 7.61, 24.674], [7.78, 9.267, 24.674], [16.893, 6.782, 24.674], [14.407, 8.439, 24.674], [11.922, 10.096, 24.674], [9.437, 11.753, 24.674], [16.064, 10.924, 24.674], [13.579, 12.581, 24.674]]}, "structure_relaxed_by_DFT": {"cell_angstrom": [[10.769, 0.0, 0.0], [0.0, 10.769, 0.0], [0.0, 0.0, 30.174]], "elements": ["O", "O", "O", "O", "O", "O", "O", "O", "Sr", "Sr", "Sr", "Sr", "Mo", "Mo", "Mo", "Mo", "O", "O", "O", "O", "O", "O", "O", "O", "O", "O", "O", "O", "O", "O", "O", "O", "Sr", "Sr", "Sr", "Sr", "Mo", "Mo", "Mo", "Mo", "O", "O", "O", "O", "O", "O", "O", "O", "O", "O", "O", "O", "O", "O", "O", "O", "Sr", "Sr", "Sr", "Sr", "Mo", "Mo", "Mo", "Mo", "O", "O", "O", "O", "O", "O", "O", "O", "O", "O", "O", "O", "O", "O", "O", "O", "Sr", "Sr", "Sr", "Sr", "Mo", "Mo", "Mo", "Mo", "O", "O", "O", "O", "O", "O", "O", "O", "Ag", "Ag", "Ag", "Ag", "Ag", "Ag", "Ag", "Ag", "Ag", "Ag", "Ag", "Ag", "Ag", "Ag", "Ag", "Ag", "Ag", "Ag", "Ag", "Ag", "Ag", "Ag", "Ag", "Ag", "Ag", "Ag", "Ag", "Ag", "Ag", "Ag", "Ag", "Ag", "Ag", "Ag", "Ag", "Ag", "Ag", "Ag", "Ag", "Ag", "Ag", "Ag", "Ag", "Ag", "Ag", "Ag", "Ag", "Ag", "Ag", "Ag", "Ag", "Ag"], "positions_angstrom": [[0.824, 3.875, 5.501], [0.824, 9.26, 5.501], [6.209, 3.875, 5.501], [6.209, 9.26, 5.501], [4.562, 1.513, 5.5], [4.562, 6.898, 5.5], [9.947, 1.513, 5.5], [9.947, 6.898, 5.5], [2.694, 5.385, 6.461], [2.694, 0.0, 6.461], [8.079, 5.385, 6.461], [8.079, 0.0, 6.461], [0.002, 2.693, 6.497], [0.002, 8.078, 6.497], [5.386, 2.693, 6.497], [5.386, 8.078, 6.497], [4.092, 3.539, 7.417], [4.092, 8.924, 7.417], [9.476, 3.539, 7.417], [9.476, 8.924, 7.417], [1.297, 1.846, 7.415], [1.297, 7.231, 7.415], [6.682, 1.846, 7.415], [6.682, 7.231, 7.415], [4.119, 0.786, 8.418], [4.119, 6.171, 8.418], [9.503, 0.786, 8.418], [9.503, 6.171, 8.418], [1.269, 4.599, 8.419], [1.269, 9.984, 8.419], [6.654, 4.599, 8.419], [6.654, 9.984, 8.419], [2.693, 2.692, 9.389], [2.693, 8.077, 9.389], [8.078, 2.692, 9.389], [8.078, 8.077, 9.389], [0.001, 10.769, 9.388], [0.001, 5.384, 9.388], [5.386, 10.769, 9.388], [5.386, 5.384, 9.388], [4.629, 4.112, 10.367], [4.629, 9.497, 10.367], [10.014, 4.112, 10.367], [10.014, 9.497, 10.367], [0.756, 1.272, 10.367], [0.756, 6.657, 10.367], [6.14, 1.272, 10.367], [6.14, 6.657, 10.367], [3.456, 1.258, 11.422], [3.446, 6.652, 11.444], [8.838, 1.248, 11.41], [8.827, 6.638, 11.434], [1.944, 4.139, 11.432], [1.934, 9.531, 11.41], [7.322, 4.131, 11.444], [7.312, 9.527, 11.421], [-0.003, 2.704, 12.371], [0.005, 8.075, 12.372], [5.375, 2.702, 12.396], [5.39, 8.079, 12.397], [2.693, 10.776, 12.417], [2.692, 5.393, 12.437], [8.076, 10.776, 12.418], [8.075, 5.388, 12.44], [1.438, 0.826, 13.38], [1.432, 6.189, 13.41], [6.812, 0.813, 13.384], [6.808, 6.178, 13.412], [3.96, 4.61, 13.412], [3.962, 9.981, 13.382], [9.335, 4.589, 13.412], [9.336, 9.956, 13.378], [1.368, 3.541, 14.348], [1.406, 8.949, 14.3], [6.753, 3.522, 14.392], [6.793, 8.933, 14.353], [3.988, 1.868, 14.373], [4.023, 7.275, 14.405], [9.367, 1.833, 14.299], [9.403, 7.24, 14.346], [0.004, 0.009, 15.332], [0.006, 5.397, 15.399], [5.389, 0.014, 15.376], [5.382, 5.392, 15.417], [2.655, 2.682, 15.258], [2.701, 8.147, 15.25], [8.076, 2.652, 15.237], [8.115, 8.109, 15.244], [1.843, 1.499, 16.279], [1.882, 7.007, 16.309], [7.318, 1.436, 16.266], [7.34, 6.935, 16.304], [3.409, 3.867, 16.32], [3.447, 9.378, 16.267], [8.899, 3.796, 16.291], [8.928, 9.291, 16.265], [17.264, 4.688, 18.764], [10.681, 5.541, 18.804], [8.208, 7.128, 18.707], [14.873, 6.376, 18.751], [12.287, 7.985, 18.689], [9.858, 9.682, 18.648], [7.334, 11.323, 18.635], [16.488, 8.843, 18.721], [14.024, 10.498, 18.633], [11.501, 12.15, 18.646], [9.077, 3.093, 18.692], [15.656, 12.994, 18.688], [13.14, 3.944, 18.684], [6.98, 2.616, 20.597], [11.127, 3.433, 20.611], [8.597, 5.108, 20.642], [15.215, 4.268, 20.626], [12.769, 5.96, 20.637], [10.238, 7.636, 20.615], [7.789, 9.282, 20.584], [16.906, 6.795, 20.636], [14.379, 8.45, 20.602], [11.926, 10.091, 20.561], [9.434, 11.75, 20.559], [16.061, 10.927, 20.586], [13.577, 12.561, 20.573], [17.307, 4.708, 22.553], [10.68, 5.536, 22.553], [8.195, 7.193, 22.553], [14.822, 6.365, 22.553], [12.337, 8.022, 22.553], [9.852, 9.678, 22.553], [7.366, 11.335, 22.553], [16.479, 8.85, 22.553], [13.994, 10.507, 22.553], [11.508, 12.164, 22.553], [9.023, 3.051, 22.553], [15.65, 12.992, 22.553], [13.165, 3.88, 22.553], [6.952, 2.637, 24.591], [11.094, 3.465, 24.591], [8.609, 5.122, 24.591], [15.236, 4.294, 24.591], [12.751, 5.951, 24.591], [10.266, 7.607, 24.591], [7.781, 9.264, 24.591], [16.893, 6.779, 24.591], [14.408, 8.436, 24.591], [11.923, 10.093, 24.591], [9.438, 11.75, 24.591], [16.065, 10.921, 24.591], [13.58, 12.578, 24.591]]}, "run_times": ["search of a film's placings with PET-MAD (148 atoms): 157 s on 16 vCPUs (AMD EPYC).", "r²SCAN+rVV10 relaxation of a slab, 5 runs (52 to 148 atoms): 75 to 319 s each on 16 vCPUs (AMD EPYC, Intel Xeon).", "r²SCAN+rVV10 levels of a slab (148 atoms): 239 s on 16 vCPUs (AMD EPYC)."]}